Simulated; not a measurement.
{"formula": "Ge7Si25", "space_group": "P1", "property": "band gap under pressure", "method": {"name": "r²SCAN, from cells of slightly less and more volume with the shape and atoms relaxed, at 0 K", "program": "dft", "known_error": "In our tests of r²SCAN on nine mostly stiff crystals without moments, the gap's dE/d ln V was on average 1.0 eV from the measured one and its dE/dP 7 meV per GPa, though a soft crystal's error per GPa can be many times that."}, "structure": {"cell": {"a": 6.721, "b": 6.722, "c": 15.523, "alpha": 90, "beta": 90, "gamma": 70.53}, "sites": [["Ge", "1a", 0, 0, 0], ["Ge", "1a", 0.0003, 0.5004, 0.1248], ["Ge", "1a", 0.3725, 0.873, 0.7513], ["Ge", "1a", 0.3789, 0.8723, 0.2521], ["Ge", "1a", 0.8712, 0.3775, 0.2544], ["Ge", "1a", 0.8729, 0.3722, 0.751], ["Ge", "1a", 0.9951, 0.9949, 0.2534], ["Si", "1a", -0.0001, 0.4999, 0.3804], ["Si", "1a", -0.0005, 0.4994, 0.625], ["Si", "1a", -0.0003, 0.4998, 0.8767], ["Si", "1a", 0.3733, 0.3736, 0.3782], ["Si", "1a", 0.373, 0.3732, 0.6259], ["Si", "1a", 0.3732, 0.3735, 0.8771], ["Si", "1a", 0.3729, 0.8734, 0.5022], ["Si", "1a", 0.3786, 0.8727, 0.0012], ["Si", "1a", 0.3792, 0.3729, 0.1258], ["Si", "1a", 0.4953, 0.4953, 0.2525], ["Si", "1a", 0.4949, 0.4948, 0.7514], ["Si", "1a", 0.5003, 0.0002, 0.1249], ["Si", "1a", 0.4998, -0.0002, 0.3795], ["Si", "1a", 0.4995, -0.0004, 0.625], ["Si", "1a", 0.4999, -0.0003, 0.8775], ["Si", "1a", 0.5, 0.4998, 0.0009], ["Si", "1a", 0.4995, 0.4995, 0.5021], ["Si", "1a", 0.8705, 0.8768, 0.1257], ["Si", "1a", 0.8716, 0.3773, 0.9991], ["Si", "1a", 0.8722, 0.8719, 0.3808], ["Si", "1a", 0.8722, 0.8718, 0.8747], ["Si", "1a", 0.8733, 0.3726, 0.5026], ["Si", "1a", 0.8728, 0.8726, 0.6259], ["Si", "1a", 0.9948, 0.9947, 0.7506], ["Si", "1a", 0.9995, 0.9994, 0.503]], "relaxed_in": "r²SCAN", "starting_structure": "a calculated one from the Open Quantum Materials Database"}, "values": {"gap_slope_with_pressure_meV_per_GPa": -19.8, "gap_slope_with_log_volume_eV": 1.81, "least_direct_gap_slope_with_log_volume_eV": 1.65, "hydrostatic_bulk_modulus_GPa": 91.6}, "ground_state": {"method": "r²SCAN", "program": "dft", "energy_above_hull_meV_per_atom": 6, "band_gap_eV": 0.71, "magnetic_order": "none"}, "notes_on_the_results": {"notes": ["With 2% less and more volume (steps of 0.02 in ln V), and the shape and atoms relaxed, the pressure changes by +1.91 and −1.75 GPa, which is a bulk modulus of 91.6 GPa. Each 1% of volume changes a by 0.33%, b by 0.33% and c by 0.34%, and the angles too.", "The r²SCAN gap changes by −37 meV when squeezed and by +35 meV when stretched, so dE/d ln V is 1.81 eV and dE/dP is −19.8 meV per GPa.", "The least direct gap changes by −34 meV when squeezed and by +32 meV when stretched, so its dE/d ln V is 1.65 eV and its dE/dP is −18.0 meV per GPa.", "The remaining notes are on the crystal's structure and ground state.", "At its size, the gap in r²SCAN is typically 20 to 40% too narrow, by our tests, and can be under half the real one."]}, "run_times": {"this_property": ["r²SCAN relaxation in a fixed cell, 9 runs (32 atoms, 60 k-points): from 43 s (2 steps) to 88 s (4 steps) on 16 vCPUs (AMD EPYC), summing to 9.9 min.", "r²SCAN single point with band energies, 3 runs (32 atoms, 32 k-points): from 30 s (bands at 38 k-points) to 36 s (bands at 48 k-points) on 16 vCPUs (AMD EPYC), summing to 1.7 min.", "Together these used 3.1 vCPU-hours."]}}